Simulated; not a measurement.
{"formula": "BaZnOSe", "space_group": "Cmcm", "property": "Seebeck coefficient against doping and temperature", "of": {"carriers": "electrons"}, "method": {"name": "Boltzmann equation at a constant relaxation time, on HSE06's bands with spin–orbit coupling, as our own script fitted them to its levels and r²SCAN's", "program": "The DFT code and BoltzTraP2 26.3.1", "known_error": "In our only tests with gaps over 1 eV in r²SCAN, on three oxides and TiCoSb, whose gaps reach 2.2 eV, it fell short of all 14 measured coefficients, typically by a third."}, "notes": ["BoltzTraP2 interpolated the bands from 205 k-points that symmetry leaves distinct, and misses further points near the edges by about 1 meV.", "Each mass is that of one parabolic band with as many electrons and the same conductivity or Seebeck coefficient.", "The values without an axis are for grains of all orientations side by side.", "While one sign of carrier conducts, the coefficient depends on how the relaxation time changes with energy, and not on its length. The second set of values has scattering in proportion to the density of states, which in doped crystals missed measurements by more, nearly always falling short, and sometimes had the wrong sign.", "The highest power factor is sought among the dopings of 10¹⁷ to 10²¹ per cm³ that give the coefficient the carriers' own sign, and leave the Fermi level within 0.5 eV of the gap.", "Doping only moves the Fermi level in the static crystal's bands, which is crude at 10²¹ per cm³. Phonon drag and polarons are left out, and whether the crystal can be so doped or so heated isn't calculated.", "The remaining notes are on the crystal's structure and ground state.", "The gap of an oxide of Zn, Cd, In or tetravalent Sn in r²SCAN is often half the real one."], "caution": "Some of these results are doubtful; see the notes after them.", "values": {"net_doping_per_cm3": [1e+18, 1e+19, 1e+20, 1e+21], "seebeck_coefficient_microvolt_per_K": {"300 K": [-378, -203, -76, null], "600 K": [-495, -302, -134, null], "900 K": [-556, -360, -178, null]}, "seebeck_coefficient_with_scattering_by_density_of_states_microvolt_per_K": {"300 K": [-273, -113, -45, null], "600 K": [-404, -219, -85, null], "900 K": [-476, -283, -119, null]}, "seebeck_coefficient_by_axis_microvolt_per_K": {"a": {"300 K": [-384, -208, -78, null], "600 K": [-502, -308, -139, null], "900 K": [-565, -368, -186, null]}, "b": {"300 K": [-373, -198, -74, null], "600 K": [-489, -296, -129, null], "900 K": [-545, -349, -164, null]}, "c": {"300 K": [-371, -196, -71, null], "600 K": [-487, -294, -128, null], "900 K": [-547, -351, -170, null]}}, "conductivity_over_relaxation_time_1e18_per_ohm_m_s": {"300 K": [0.1, 0.98, 8.4, null], "600 K": [0.09, 0.89, 8.2, null], "900 K": [0.083, 0.83, 7.8, null]}, "conductivity_over_relaxation_time_by_axis_1e18_per_ohm_m_s": {"a": {"300 K": [0.16, 1.5, 14, null], "600 K": [0.14, 1.4, 14, null], "900 K": [0.14, 1.4, 13, null]}, "b": {"300 K": [0.092, 0.86, 7.0, null], "600 K": [0.077, 0.75, 6.7, null], "900 K": [0.068, 0.67, 6.2, null]}, "c": {"300 K": [0.06, 0.56, 4.4, null], "600 K": [0.049, 0.48, 4.2, null], "900 K": [0.044, 0.43, 3.9, null]}}, "fermi_level_above_the_conduction_band_bottom_eV": {"300 K": [-0.04, 0.03, 0.16, null], "600 K": [-0.15, -0.03, 0.14, null], "900 K": [-0.29, -0.11, 0.11, null]}, "conductivity_mass_in_electron_masses": {"300 K": [0.27, 0.29, 0.33, null], "600 K": [0.31, 0.32, 0.34, null], "900 K": [0.34, 0.34, 0.36, null]}, "seebeck_mass_in_electron_masses": {"300 K": [0.41, 0.46, 0.56, null], "600 K": [0.51, 0.52, 0.56, null], "900 K": [0.54, 0.55, 0.57, null]}, "highest_power_factor_over_relaxation_time_1e10_W_per_m_K2_s": {"300 K": 5.1, "600 K": 15, "900 K": 26}, "doping_at_that_power_factor_per_cm3": {"300 K": 4e+19, "600 K": 1e+20, "900 K": 2e+20}, "seebeck_coefficient_at_that_power_factor_microvolt_per_K": {"300 K": -115, "600 K": -130, "900 K": -143}, "gap_of_these_bands_eV": 2.96}, "structure": {"cell": {"a": 4.082, "b": 13.255, "c": 6.187}, "sites": [["Ba", "4c", 0, 0.3977, 0.25], ["Zn", "4c", 0, 0.0932, 0.25], ["O", "4a", 0, 0, 0], ["Se", "4c", 0, 0.6934, 0.25]], "relaxed_in": "r²SCAN", "starting_structure": "a calculated one from the Open Quantum Materials Database"}, "ground_state": {"method": "r²SCAN", "program": "dft", "energy_above_hull_meV_per_atom": 25, "magnetic_order": "none"}, "notes_on_the_results": {"notes": ["The bands are r²SCAN's, corrected by a fit to HSE06's own levels at 43 k-points. Near the edges the fit misses a point that is left out of it by about 4 meV, on average.", "The bands have a gap of 2.96 eV, against a gap of 2.38 eV in r²SCAN with spin–orbit coupling.", "Within 0.3 eV of their bottom, the conduction bands have minima at Γ (one valley) and at the zone-boundary point k = (0, 1, 0) (one valley, 0.04 eV higher). Here k is in the reciprocal axes of the conventional cell. Valleys with a barrier of under 15 meV between them count as one.", "A null Seebeck coefficient at one doping is where the Fermi level would lie over 0.5 eV beyond the gap, which wasn't calculated."]}, "run_times": {"this_property": ["r²SCAN+SOC single point with band energies, 6 runs (8 atoms, 72 k-points): from 5 s (bands at 12 k-points) to 20 s (bands at 89 k-points) on 16 vCPUs, summing to 70 s.", "r²SCAN+SOC single point with band energies (8 atoms, 72 k-points, bands at 4 k-points): 19 s on 4 vCPUs (Intel Xeon).", "Gaussian-process model of a hybrid's correction to the bands, 3 runs: 1 s each on 4 vCPUs (Intel Xeon), summing to 3 s.", "HSE06+SOC single point with band energies, 2 runs (8 atoms, 36 k-points, light settings): 99 s (bands at 13 k-points) and 2.6 min (bands at 18 k-points) on 16 vCPUs (Intel Xeon).", "BoltzTraP2, band interpolation and Boltzmann transport (8 atoms, 6 bands, 205 irreducible k-points): 10 s on 4 vCPUs (Intel Xeon).", "BoltzTraP2, band interpolation and search for valleys (8 atoms, 6 bands, 205 irreducible k-points): 7 s on 4 vCPUs (Intel Xeon).", "Together these used 89 vCPU-minutes."]}}